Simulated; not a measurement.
{"formula": "MoO3", "space_group": "Pnma", "property": "the optical frequencies, with the atoms that move in each", "method": {"name": "lattice dynamics at Γ, starting from the crystal as relaxed in revTPSS", "program": "VASP 6.6.1", "run_in": "revTPSS", "as_run": ["VASP calculated the vibrations at Γ from displacements in revTPSS, for the relaxed crystal."], "in_general": "The harmonic frequencies at the zone centre of the primitive cell are calculated in the ground state's own method and magnetic order, for a metal or an insulator. They leave out the longitudinal shift, anharmonicity and the rest of the zone, so they can't show that a crystal is stable. Against 15 or more crystals' measurements, r²SCAN's and HSE06's highest frequency was typically 2 or 3% off, more if soft. Our DFT code gives the force constants, or VASP the forces on displaced atoms, from which our own scripts take them. The scripts impose the crystal's symmetry and the acoustic sum rule, and find the modes."}, "notes": ["VASP calculated the vibrations at Γ from displacements in revTPSS, for the relaxed crystal."], "caution": "Some of these results are doubtful; see the notes after them.", "values": {"lowest_optical_vibration_at_Γ_in_cm⁻¹": 8, "highest_vibration_at_Γ_without_the_longitudinal_shift_in_cm⁻¹": 1029}, "structure": {"cell": {"a": 17.799, "b": 3.703, "c": 3.906}, "sites": [["Mo", "4c", 0.0817, 0.25, 0.0732], ["O", "4c", 0.0692, 0.25, 0.5206], ["O", "4c", 0.1755, 0.25, 0.0329], ["O", "4c", 0.4482, 0.25, 0.4992]], "relaxed_in": "revTPSS", "starting_structure": "a measured one from the Crystallography Open Database"}, "notes_on_the_results": {"notes": ["Optical vibrations at Γ in cm⁻¹, each with the element that has the largest share of its kinetic energy: 8 (67% Mo), 8 (67% Mo), 8 (67% Mo), 74 (71% Mo), 74 (72% Mo), 101 (74% Mo), 101 (75% Mo), 133 (70% Mo), 134 (70% Mo), 176 (100% O), 178 (100% O), 191 (91% O), 193 (92% O), 217 (96% O), 218 (96% O), 233 (98% O), 234 (98% O), 248 (70% O), 248 (70% O), 266 (85% O), 267 (85% O), 322 (86% O), 322 (86% O), 324 (82% O), 325 (82% O), 343 (93% O), 343 (92% O), 345 (94% O), 346 (93% O), 438 (82% O), 444 (90% O), 444 (90% O), 464 (84% O), 524 (97% O), 524 (97% O), 626 (98% O), 626 (98% O), 745 (91% O), 747 (91% O), 747 (91% O), 751 (91% O), 996 (87% O), 1026 (85% O), 1026 (85% O), 1029 (85% O). In a polar crystal these are the transverse frequencies.", "The lowest frequency is too near zero to tell whether the crystal would distort, since for such a vibration a real one under 20 cm⁻¹ can't be told from an imaginary one.", "Each element's frequency in cm⁻¹, if one of its atoms moved in every primitive cell, all in step, with the other atoms held, as a root mean square over sites and directions: Mo 311 and O 498. That leaves out the forces between an atom and its own copies, the nearest 3.7 Å away, so an atom that moved alone could be far faster. The root mean square of all the frequencies at Γ, with the three acoustic ones as zero, is 459 cm⁻¹."], "on_the_method": {"caveats": ["The lowest frequency is too near zero to tell whether the crystal would distort, since for such a vibration a real one under 20 cm⁻¹ can't be told from an imaginary one.", "Its layers, chains or molecules are all but unbound in this functional, so its volume probably depends on where the relaxation stopped."]}}, "run_times": {"this_calculation": ["VASP, revTPSS forces in one displaced cell for Γ phonons, 16 runs (16 atoms, 60 k-points): 17 to 50 min each on 4 vCPUs, summing to 6.9 h."]}}